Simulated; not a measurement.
{"formula": "C4H16Ga2MnN4S4", "space_group": "C2/c", "property": "surface energy and band edges", "of": {"face": "(0 0 1)", "terminations": ["half a plane of S, with 2 H at 0.29 Å beneath it as cut", "half a plane of S, with 2 H at 0.28 Å beneath it as cut"]}, "method": {"name": "r²SCAN+rVV10 on a slab, with HSE06 for the band edges that are marked so", "program": "dft", "known_error": "Magnets with a gap are untested, and on ten faces of other crystals ionisation energies were on average 0.8 eV too low in r²SCAN and 0.4 eV off in HSE06, and up to 1.7 and 1.1 too low."}, "notes": ["The slab was started in the crystal's magnetic order, and no other was tried at the face.", "The band edges are the crystal's own, and leave out the face's states in the gap, which either side may hold.", "The moments are sizes, for each element's outermost atoms, however deep those lie. Each is within a sphere whose radius is about 0.4 of its atom's shortest bond, so a change in that bond at the face changes the value by that alone.", "The cut leaves half of one plane on each side, and a face that ends in a whole plane can have very different values.", "The slab's two sides differ, so its energy and stress are their means, and any pair of numbers is in the order of the terminations.", "The slab's atoms weren't shaken in DFT, so any distortion that orders the orbitals at the face may have been missed. In our tests with a U on six faces whose ions have a choice of orbitals, shaking lowered two surface energies, by 12 and 23%.", "The slab is bare and stoichiometric. A learned potential (PET-OMat) chose its cut and starting positions, from which r²SCAN+rVV10 relaxed it, with its middle held. A reconstruction may have been missed.", "The remaining notes are on the crystal's structure and ground state.", "Without a U, the gap in r²SCAN+rVV10 of a compound with moments on an open d shell can be several times too narrow.", "r²SCAN+rVV10 can choose the wrong magnetic order, or give one to a crystal that really has none."], "structure": {"cell": {"a": 14.057, "b": 7.795, "c": 12.067, "beta": 100.11}, "sites": [["N", "8f", 0.1406, 0.0401, 0.9545], ["N", "8f", 0.2408, 0.1438, 0.1708], ["H", "8f", 0.0595, 0.0741, 0.0823], ["H", "8f", 0.0755, 0.145, 0.5491], ["H", "8f", 0.0825, 0.079, 0.8972], ["H", "8f", 0.1702, 0.06, 0.4184], ["H", "8f", 0.1728, 0.0762, 0.7292], ["H", "8f", 0.1937, 0.3607, 0.7772], ["H", "8f", 0.1965, 0.2194, 0.2084], ["H", "8f", 0.2512, 0.1159, 0.6313], ["Mn", "4c", 0.25, 0.25, 0], ["Ga", "8f", 0.0007, 0.4873, 0.3738], ["C", "8f", 0.1105, 0.0193, 0.5592], ["C", "8f", 0.1969, 0.0279, 0.6537], ["S", "4e", 0, 0.266, 0.25], ["S", "4e", 0, 0.7083, 0.25], ["S", "8f", 0.1241, 0.4972, 0.0259]], "relaxed_in": "r²SCAN+rVV10", "starting_structure": "a measured one from the Crystallography Open Database", "slab": {"atoms": 248, "thickness_A": 23.8, "surface_cell": {"a": 7.8, "b": 14.06, "gamma": 90.0}}}, "values": {"mean_surface_energy_J_per_m2": 0.52, "ionisation_energy_eV": [5.48, 5.32], "electron_affinity_eV": [2.95, 2.8], "ionisation_energy_hse06_eV": [6.63, 6.47], "electron_affinity_hse06_eV": [2.49, 2.33], "filled_surface_states_above_valence_top_eV": 0.11, "mean_tensile_surface_stress_averaged_over_directions_N_per_m": 0.0, "outer_atoms_move_out_from_slab_middle_A": [{"S": 0.2}, {"S": -0.04}], "moment_within_spheres_of_topmost_atoms_μB": [{"Mn": 4.2}, {"Mn": 4.22}], "their_moment_within_spheres_in_the_crystal_μB": [{"Mn": 4.23}, {"Mn": 4.23}]}, "ground_state": {"method": "r²SCAN+rVV10", "program": "dft", "energy_above_hull_meV_per_atom": 69, "magnetic_order": "antiferromagnetic"}, "notes_on_the_results": {"notes": ["The cut breaks 3.7 Ga–S (2.28 Å) bonds per nm², besides 1.8 H···S (2.55 Å) hydrogen bonds, for the two new faces together.", "The remaining notes are on the crystal's structure and ground state.", "The spins lie 7.2 Å or more apart and hardly couple, so they would be paramagnetic at all but the lowest temperatures."]}, "run_times": {"this_property": ["The learned potential PET-OMat, first guess at the structure, which DFT may not use (124 atoms): 35 s on 4 vCPUs (AMD EPYC).", "The learned potential PET-OMat, screening and relaxations of candidate slabs, 4 runs: from 10 s (at most 96 atoms) to 11 min (at most 200 atoms, 2 faces) on 16 vCPUs (AMD EPYC), summing to 22 min.", "r²SCAN+rVV10 single point, 9 runs (spin-polarised): from 29 s (124 atoms, 2 k-points, cell with vacuum) to 17 min (248 atoms, 35 k-points, cell with vacuum) on 16 vCPUs (AMD EPYC), summing to 33 min.", "r²SCAN+rVV10 relaxation in a fixed cell, 2 runs (6 k-points, spin-polarised, cell with vacuum): 2.7 min (124 atoms, 8 steps) and 6.4 min (248 atoms, 7 steps) on 16 vCPUs (AMD EPYC).", "r²SCAN+rVV10 single point with band energies, 2 runs (spin-polarised): 30 s (124 atoms, 9 k-points, bands at 1 k-point) and 8.3 min (248 atoms, 6 k-points, bands at 17 k-points, cell with vacuum) on 16 vCPUs (AMD EPYC).", "HSE06 single point with band energies (124 atoms, 4 k-points, bands at 3 k-points, spin-polarised): 2.0 min on 32 vCPUs (AMD EPYC).", "HSE06 single point (124 atoms, 2 k-points, spin-polarised, cell with vacuum): 2.5 min on 16 vCPUs (AMD EPYC).", "Together these used 21 vCPU-hours.", "These runs were for 2 cuts of its faces together."]}}